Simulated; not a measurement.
{"formula": "KGe2SbBr8", "space_group": "P-1", "property": "Bader charges", "method": {"name": "r²SCAN+rVV10, with Bader's analysis of the density", "program": "our DFT code", "known_error": "In our tests on over 100 crystals, our DFT code's and VASP's mean charges of an element differed by 0.01 e in the median, and by about 0.3 e at most, in perchlorates, where our DFT code's match a calculation with all the electrons."}, "notes": ["Sites are numbered by element in the order of the structure's list, and are given only where an element's atoms differ by 0.05 e or more.", "A Bader charge is not an oxidation state: in a salt it's usually smaller, and in an alloy it also counts how the atoms share the space.", "Our own script averages the atoms' charges, and gives any maximum of the density on a bond between two like atoms of a non-metal or metalloid to those atoms.", "The values leave out spin–orbit coupling.", "The remaining notes are on the crystal's structure and ground state.", "The gap of a halide in r²SCAN+rVV10 is typically 25 to 35% too narrow, by our tests."], "structure": {"cell": {"a": 6.489, "b": 7.012, "c": 8.865, "alpha": 85.81, "beta": 87.72, "gamma": 88}, "sites": [["K", "1a", 0, 0, 0], ["Ge", "2i", 0.4716, 0.4734, 0.2514], ["Sb", "1b", 0, 0, 0.5], ["Br", "2i", 0.2497, 0.8315, 0.2804], ["Br", "2i", 0.2401, 0.3352, 0.4768], ["Br", "2i", 0.2686, 0.8519, 0.7236], ["Br", "2i", 0.2606, 0.3721, 0.048]], "relaxed_in": "r²SCAN+rVV10", "starting_structure": "a calculated one from the Alexandria database"}, "values": {"mean_charges_e": {"K": 0.84, "Ge": 1.02, "Sb": 1.43, "Br": -0.54}, "charges_of_unlike_sites_e": {"Br1": -0.56, "Br2": -0.49, "Br3": -0.55, "Br4": -0.55}, "mean_basin_volumes_Å3": {"K": 21.4, "Ge": 20.2, "Sb": 20.8, "Br": 38.7}}, "ground_state": {"method": "r²SCAN+rVV10", "program": "our DFT code", "energy_above_hull_meV_per_atom": 58, "magnetic_order": "none"}, "notes_on_the_results": {"notes": ["The basins leave out 2% of the cell, where the density is under 0.001 electrons per bohr³."]}, "run_times": {"this_property": ["Our DFT code, r²SCAN+rVV10 single point with Bader charges (12 atoms, 96 k-points): 19 s on 16 vCPUs (Intel Xeon)."]}}